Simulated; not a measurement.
{"series": "Ge in conducting borides, oxides and phosphides, on a metal's site", "what_changes": "the host", "about": "These values are gathered from the members' own records, and the series may have further members that aren't given here. A pair of members is compared in the methods that have both. The methods disagree on it if two put it in opposite orders, each by more than any stated margin, and it's otherwise too close to tell if one is within that margin. Signs are counted likewise. A percentage is null where the mean size is within the margin. Agreement between methods doesn't show that they're right.", "quantities": [{"quantity": "the solution energy from the guest's element, with the replaced atom going to its own pure element, in eV", "methods_and_checks": [{"for": ["TiB₂ (Ti site)", "ZrB₂ (Zr site)", "NbB₂ (Nb site)", "MoP (Mo site)", "HfB₂ (Hf site)", "TaB₂ (Ta site)", "IrO₂ (Ir site)"], "about": "Calculated in the DFT code at 0 K, at r²SCAN's structures, which began from a learned potential's search. The other methods are single points. These solution energies haven't been checked against measurements."}, {"for": ["RuO₂ (Ru site)"], "about": "The other methods are single points. These solution energies haven't been checked against measurements."}], "members": [{"member": "TiB₂ (Ti site)", "note": "Its own record lists a doubt.", "r²SCAN": 7.58, "PBEsol": 7.1, "RPBE": 6.9, "optB86b-vdW": 7.1}, {"member": "ZrB₂ (Zr site)", "note": "Its own record lists a doubt.", "r²SCAN": 6.62, "PBEsol": 6.19, "RPBE": 5.99, "optB86b-vdW": 6.12}, {"member": "NbB₂ (Nb site)", "note": "Its own record lists a doubt.", "r²SCAN": 5.52, "PBEsol": 5.07, "RPBE": 4.94, "optB86b-vdW": 4.97}, {"member": "MoP (Mo site)", "r²SCAN": 4.37, "PBEsol": 3.97, "RPBE": 3.84, "optB86b-vdW": 3.86}, {"member": "RuO₂ (Ru site)"}, {"member": "HfB₂ (Hf site)", "note": "Its own record lists a doubt.", "r²SCAN": 6.85, "PBEsol": 6.36, "RPBE": 6.06, "optB86b-vdW": 6.25}, {"member": "TaB₂ (Ta site)", "note": "Its own record lists a doubt.", "r²SCAN": 5.1, "PBEsol": 4.62, "RPBE": 4.42, "optB86b-vdW": 4.51}, {"member": "IrO₂ (Ir site)", "r²SCAN": -2.16, "PBEsol": -2.22, "RPBE": -1.99, "optB86b-vdW": -2.13}]}, {"quantity": "the migration barrier of the guest and a vacancy as a pair, along the easiest direction, in eV", "methods_and_checks": [{"for": ["TiB₂ (Ti site)", "ZrB₂ (Zr site)", "NbB₂ (Nb site)", "MoP (Mo site)", "HfB₂ (Hf site)", "TaB₂ (Ta site)", "IrO₂ (Ir site)"], "about": "Calculated in the DFT code at 0 K, at r²SCAN's structures, which began from a learned potential's search. The other methods are single points. In compounds, activation energies were on average 51% off the measured ones, and 9 of 10 were too high. That misses our mark for the values."}, {"for": ["RuO₂ (Ru site)"], "about": "The other methods are single points. In compounds, activation energies were on average 51% off the measured ones, and 9 of 10 were too high. That misses our mark for the values."}], "members": [{"member": "TiB₂ (Ti site)", "note": "Its own record lists a doubt.", "r²SCAN": 4.91, "PBEsol": 4.91, "RPBE": 4.54, "optB86b-vdW": 4.74}, {"member": "ZrB₂ (Zr site)", "note": "Its own record lists a doubt.", "r²SCAN": 4.5, "PBEsol": 4.59, "RPBE": 4.27, "optB86b-vdW": 4.41}, {"member": "NbB₂ (Nb site)", "note": "A host atom's hop limits the path, and atoms can take wrong sites well under its top. Cycles with two host atoms on wrong sites weren't tried, so the barrier is an upper bound. Its own record lists a doubt.", "r²SCAN": 4.26, "PBEsol": 4.66, "RPBE": 4.29, "optB86b-vdW": 4.39}, {"member": "MoP (Mo site)", "note": "Its own record lists a doubt.", "r²SCAN": 3.73, "PBEsol": 3.85, "RPBE": 3.69, "optB86b-vdW": 3.81}, {"member": "RuO₂ (Ru site)"}, {"member": "HfB₂ (Hf site)", "note": "Its own record lists a doubt.", "r²SCAN": 4.89, "PBEsol": 4.93, "RPBE": 4.52, "optB86b-vdW": 4.71}, {"member": "TaB₂ (Ta site)", "note": "A host atom's hop limits the path, and atoms can take wrong sites well under its top. Cycles with two host atoms on wrong sites weren't tried, so the barrier is an upper bound. Its own record lists a doubt.", "r²SCAN": 4.51, "PBEsol": 4.88, "RPBE": 4.45, "optB86b-vdW": 4.56}, {"member": "IrO₂ (Ir site)", "note": "Its own record lists a doubt.", "r²SCAN": 4.76, "PBEsol": 4.66, "RPBE": 4.06, "optB86b-vdW": 4.52}]}, {"quantity": "the activation energy at a fixed concentration of vacancies, in eV", "methods_and_checks": [{"for": ["TiB₂ (Ti site)", "ZrB₂ (Zr site)", "NbB₂ (Nb site)", "MoP (Mo site)", "HfB₂ (Hf site)", "TaB₂ (Ta site)", "IrO₂ (Ir site)"], "about": "Calculated in the DFT code at 0 K, at r²SCAN's structures, which began from a learned potential's search. The other methods are single points. In compounds, activation energies were on average 51% off the measured ones, and 9 of 10 were too high. That misses our mark for the values."}, {"for": ["RuO₂ (Ru site)"], "about": "The other methods are single points. In compounds, activation energies were on average 51% off the measured ones, and 9 of 10 were too high. That misses our mark for the values."}], "members": [{"member": "TiB₂ (Ti site)", "note": "Its own record lists a doubt.", "r²SCAN": 3.99, "PBEsol": 4.3, "RPBE": 3.94, "optB86b-vdW": 4.08}, {"member": "ZrB₂ (Zr site)", "note": "Its own record lists a doubt.", "r²SCAN": 3.61, "PBEsol": 3.96, "RPBE": 3.73, "optB86b-vdW": 3.83}, {"member": "NbB₂ (Nb site)", "note": "A host atom's hop limits the path, and atoms can take wrong sites well under its top. Cycles with two host atoms on wrong sites weren't tried, so the barrier is an upper bound. Its own record lists a doubt.", "r²SCAN": 3.99, "PBEsol": 4.55, "RPBE": 4.18, "optB86b-vdW": 4.26}, {"member": "MoP (Mo site)", "note": "Its own record lists a doubt.", "r²SCAN": 3.36, "PBEsol": 3.56, "RPBE": 3.39, "optB86b-vdW": 3.52}, {"member": "RuO₂ (Ru site)"}, {"member": "HfB₂ (Hf site)", "note": "Its own record lists a doubt.", "r²SCAN": 4.06, "PBEsol": 4.4, "RPBE": 4.11, "optB86b-vdW": 4.23}, {"member": "TaB₂ (Ta site)", "note": "A host atom's hop limits the path, and atoms can take wrong sites well under its top. Cycles with two host atoms on wrong sites weren't tried, so the barrier is an upper bound. Its own record lists a doubt.", "r²SCAN": 4.3, "PBEsol": 4.83, "RPBE": 4.41, "optB86b-vdW": 4.5}, {"member": "IrO₂ (Ir site)", "note": "Its own record lists a doubt.", "r²SCAN": 4.75, "PBEsol": 4.66, "RPBE": 4.06, "optB86b-vdW": 4.52}]}, {"quantity": "the binding energy of the lowest pair of the guest and a vacancy, positive where they attract, in eV", "methods_and_checks": [{"for": ["TiB₂ (Ti site)", "ZrB₂ (Zr site)", "NbB₂ (Nb site)", "MoP (Mo site)", "HfB₂ (Hf site)", "TaB₂ (Ta site)", "IrO₂ (Ir site)"], "about": "Calculated in the DFT code at 0 K, at r²SCAN's structures, which began from a learned potential's search. The other methods are single points. In compounds, activation energies were on average 51% off the measured ones, and 9 of 10 were too high. That misses our mark for the values."}, {"for": ["RuO₂ (Ru site)"], "about": "The other methods are single points. In compounds, activation energies were on average 51% off the measured ones, and 9 of 10 were too high. That misses our mark for the values."}], "members": [{"member": "TiB₂ (Ti site)", "note": "Its own record lists a doubt.", "r²SCAN": 0.92, "PBEsol": 0.61, "RPBE": 0.6, "optB86b-vdW": 0.66}, {"member": "ZrB₂ (Zr site)", "note": "Its own record lists a doubt.", "r²SCAN": 0.9, "PBEsol": 0.63, "RPBE": 0.54, "optB86b-vdW": 0.58}, {"member": "NbB₂ (Nb site)", "note": "A host atom's hop limits the path, and atoms can take wrong sites well under its top. Cycles with two host atoms on wrong sites weren't tried, so the barrier is an upper bound. Its own record lists a doubt.", "r²SCAN": 0.27, "PBEsol": 0.11, "RPBE": 0.11, "optB86b-vdW": 0.13}, {"member": "MoP (Mo site)", "note": "Its own record lists a doubt.", "r²SCAN": 0.37, "PBEsol": 0.29, "RPBE": 0.3, "optB86b-vdW": 0.29}, {"member": "RuO₂ (Ru site)"}, {"member": "HfB₂ (Hf site)", "note": "Its own record lists a doubt.", "r²SCAN": 0.83, "PBEsol": 0.52, "RPBE": 0.4, "optB86b-vdW": 0.47}, {"member": "TaB₂ (Ta site)", "note": "A host atom's hop limits the path, and atoms can take wrong sites well under its top. Cycles with two host atoms on wrong sites weren't tried, so the barrier is an upper bound. Its own record lists a doubt.", "r²SCAN": 0.21, "PBEsol": 0.04, "RPBE": 0.04, "optB86b-vdW": 0.06}, {"member": "IrO₂ (Ir site)", "note": "Its own record lists a doubt.", "r²SCAN": 0.0, "PBEsol": 0.0, "RPBE": 0.0, "optB86b-vdW": 0.0}]}]}